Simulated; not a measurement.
{"formula": "Y2BiRuO8", "space_group": "Cmmm", "property": "lattice thermal conductivity", "of": {"temperature_K": 300}, "method": {"name": "harmonic phonons by finite displacements in r²SCAN", "program": "Our DFT code for the forces and phonopy 4.13 for the interpolation, with our own scripts for the force constants and sums", "known_error": "In our tests of r²SCAN, 11 of 136 crystals with a measured structure had an imaginary mode, and in 7 crystals whose lowest mode was at 20i to 73i cm⁻¹, VASP's lay within 9 cm⁻¹ of it."}, "notes": ["Wavevectors q are in the reciprocal axes of the conventional cell.", "The vibrations are calculated without spin–orbit coupling, which can shift them with such heavy atoms.", "The remaining notes are on the crystal's structure and ground state.", "The magnetic orders were compared without spin–orbit coupling, which is strong on Ru, and can change which is lowest.", "r²SCAN can choose the wrong magnetic order, or give one to a crystal that really has none."], "caution": "Some of these results are doubtful; see the notes after them.", "values": {"conductivity_W_per_m_K": null}, "structure": {"cell": {"a": 6.935, "b": 7.102, "c": 6.648}, "sites": [["Y", "4k", 0, 0, 0.2534], ["Bi", "2b", 0.5, 0, 0], ["Ru", "2c", 0.5, 0, 0.5], ["O", "4g", 0.1983, 0, 0], ["O", "4h", 0.2318, 0, 0.5], ["O", "8n", 0, 0.3193, 0.2714]], "relaxed_in": "r²SCAN", "starting_structure": "a calculated one from the Alexandria database"}, "ground_state": {"method": "r²SCAN", "program": "our DFT code", "energy_above_hull_meV_per_atom": 96, "magnetic_order": "antiferromagnetic"}, "notes_on_the_results": {"notes": ["No conductivity was calculated, since the Boltzmann equation needs every phonon to be real.", "With so small a gap the electrons are smeared by 0.15 eV, as a metal's are, which can put some of them across it.", "There are imaginary modes at 4 of the 6 wavevectors that were calculated. The lowest calculated mode is 211i cm⁻¹ at q = (0, 0, 1/2). It has 67% of its kinetic energy on O and 26% on Bi. O moves furthest. So the crystal would distort at 0 K, unless zero-point motion prevents it. Heat can make such a structure stable, which harmonic phonons can't show.", "The remaining notes are on the crystal's structure and ground state.", "Without a U, the gap in r²SCAN of a compound with moments on an open d shell can be several times too narrow."]}, "run_times": {"this_property": ["Our DFT code, r²SCAN single point, 55 runs (spin-polarised): from 32 s (24 atoms, 240 k-points) to 10 min (48 atoms, 120 k-points) on 16 vCPUs, summing to 4.0 h.", "phonopy, phonon spectrum and thermal properties from given force constants (12 atoms): 1 s on 4 vCPUs (AMD EPYC).", "phonopy, phonon density of states from given force constants (12 atoms): 1 s on 4 vCPUs (AMD EPYC).", "Together these used 64 vCPU-hours."]}}